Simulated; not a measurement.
{"property": "adsorption energy", "adsorbate": "SiMe3F", "adsorbate_name": "fluorotrimethylsilane", "adsorbate_formula": "C3H9FSi", "surface": "bare TiN(100)", "series": ["Adsorption of trimethylsilyl compounds, Me3SiX, on bare TiN(100), changing the group X", "Adsorption of SiMe3F on the metals, nitrides and oxides that meet in selective deposition, changing the surface"], "definition": "The energy of the slab with one adsorbate, less those of the relaxed clean slab and the free adsorbate, so that a negative one means binding. It has no zero-point, thermal or spin–orbit term.", "method": "Plane-wave PAW DFT, with a dipole correction and Gaussian smearing of 0.2 eV, extrapolated to none. r²SCAN+rVV10 relaxed the slabs at a cutoff of 570 eV with a shifted 2×2 mesh, and their energies are single points with a Γ-centred 3×3 mesh. rev-vdW-DF2 and vdW-DF2 each relaxed the lowest structure and its references again, with no search of its own (so a looser form may be lower in it) and with the slab scaled to its own lattice, at 510 eV (570 for vdW-DF2). The free adsorbate is in a box, at Γ with 0.01 eV of smearing, relaxed from a conformer that the learned potential OrbMol chose. The DFT code's cutoffs are the middle of a smooth edge, and its single points have its search for lower electronic states. The slab's runs have no spin.", "slab": "The slab was cut from the bulk crystal, with 4 atomic layers. The lowest 2 are held at the bulk's places. Its cell has 52 Ti and 52 N, and one adsorbate on one side, which is 0.86 per nm².", "search": "The learned potential PET-MAD with D3 and another learned potential proposed poses from 240 starts and 48 further moves. DFT took a few steps in 10 trials, and went on to relax 4. The search was for the whole molecule, and didn't look for its reactions, whose products may lie much lower. Starts were put in contact, so a barrier may lie between the gas and a structure here.", "known_errors": "Against 5 measured energies of small molecules on RuO₂, IrO₂ and TiN, r²SCAN+rVV10 failed our check. It missed them by 0.47 eV on average (41% of their mean), mostly binding too strongly. The other methods' errors in the energies were 31% in rev-vdW-DF2, 17% in vdW-DF2 and 36% in RPBE. None of those adsorbates had F or Si. Against the RPA on its own structures, on Cu, Ru, Mo and TiN, r²SCAN+rVV10 bound molecules more strongly by 0.42 eV on average (44%, in 38 cases), and atoms and radicals by 0.45 eV (12%, in 17). rev-vdW-DF2 did so by 21% and 13%. In 70 random cases, two searches that were at least as thorough as this one differed by over 0.05 eV in five (by up to 1.2 eV, or about 50%), and in a sixth only one of them found a minimum with the molecule whole. So a lower structure is missed in a few per cent or more. In 25 cases, 1.3 to 2 times the area moved the energy by 0.02 eV on average (1%), and 0.19 at most. On ten metallic faces two more held layers moved CO's and O's energies by 0.06 eV on average (2%), and by 0.13 at most. ", "adsorption_energy_eV": {"r²SCAN+rVV10": -0.78, "rev-vdW-DF2": -0.61, "vdW-DF2": -0.59}, "agreement": "The 3 functionals agree on the sign. They span 0.19 eV, or 24% of r²SCAN+rVV10's value.", "log10_of_the_desorption_rate_per_s": {"about": "Only an estimate, which takes the binding energy for the barrier. Its prefactor of 1e16 per second is assumed, and could be off by two or three powers of ten. Each 0.1 eV of error in the energy is about another, and r²SCAN+rVV10 mostly binds too strongly, so the true rate is probably higher, and may lie outside the range. A reaction may come first.", "150 °C": {"r²SCAN+rVV10": 7, "range_over_the_functionals": [7, 9]}, "300 °C": {"r²SCAN+rVV10": 9, "range_over_the_functionals": [9, 11]}}, "in_r²SCAN+rVV10": {"geometry": {"about": "A bond here is a distance within 0.4 Å of the sum of two covalent radii, or 0.3 Å with H.", "binding": "Its F is bonded to 1 Ti of the surface.", "bonds_to_the_surface": {"adsorbate F (which had bonds to 1 Si) to surface Ti (which had 5 N among its neighbours)": {"ang": [2.28], "bond_index_ICOBI": [0.14]}}, "height_of_its_lowest_F_over_the_outermost_N_and_Ti_ang": 2.25, "its_most_changed_bonds_free_and_adsorbed_ang": {"Si–F": [[1.61, 1.638]]}, "largest_move_in_the_slab_but_for_H_ang": {"Ti": 0.05}, "shortest_distance_to_its_periodic_images_ang": 6.13}, "parts_of_the_energy_eV": {"straining_the_slab": 0.03, "straining_the_adsorbate": 0.06, "between_its_periodic_images_without_the_slab": 0.0, "joining_the_two_in_those_shapes": -0.87}, "rVV10's_term_within_the_whole_eV": -0.4, "bader_charges_e": {"net_on_the_adsorbate's_atoms": -0.06, "at_its_closest_bonds_before_and_after": {"adsorbate F (which had bonds to 1 Si)": [-0.88, -0.9], "surface Ti (which had 5 N among its neighbours)": [1.84, 1.89]}}, "dipole_of_the_free_adsorbate_debye": 1.78, "work_function_clean_and_covered_eV": [2.78, 2.12], "d_band_centre_of_the_clean_site_from_the_fermi_level_eV": {"Ti": 0.83}, "other_relaxed_structures": [{"binding": "Its H is near enough to the surface's Ti for a long or partial bond.", "closest_bonds": ["adsorbate H (which had bonds to 1 C) to surface Ti (which had 5 N among its neighbours), 2.48 Å"], "energy_from_the_same_zero_eV": -0.54}], "structure": {"about": "In Å, from the slab's nearest atom, with z along the outward normal.", "cell_ang": [[10.77, 0.0, 0.0], [0.0, 10.77, 0.0], [0.0, 0.0, 27.0]], "adsorbate": ["Si -1.14 -0.17 3.44", "C -1.82 -1.89 3.28", "H -2.57 -1.97 2.50", "H -2.28 -2.22 4.21", "H -1.01 -2.59 3.06", "C -0.19 0.05 5.02", "H 0.59 -0.70 5.12", "H 0.27 1.04 5.06", "H -0.85 -0.04 5.89", "C -2.38 1.19 3.20", "H -1.88 2.11 2.89", "H -2.92 1.40 4.13", "H -3.14 0.93 2.45", "F 0.01 0.01 2.28"], "nearest_atoms_of_the_slab": ["Ti 0.00 0.00 0.00", "Ti -2.49 1.66 -0.05", "Ti -1.66 -2.49 -0.05", "N -4.56 1.24 0.11", "N -3.74 -2.90 0.11", "N -2.08 -0.42 0.10", "N 2.07 0.42 0.09", "N -0.42 2.08 0.10", "N 0.41 -2.08 0.10", "Ti -4.15 -0.83 -0.06", "N -2.91 3.73 0.11", "N -1.25 -4.56 0.11", "Ti -0.83 4.15 -0.05", "Ti 1.65 2.49 -0.05", "Ti 2.48 -1.66 -0.05"]}}, "as_the_other_functionals_relaxed_it": {"rev-vdW-DF2": {"lattice_longer_by_percent": 0.1, "bond_from_its_F_to_Ti_ang": 2.32}, "vdW-DF2": {"lattice_longer_by_percent": 2.5, "bond_from_its_F_to_Ti_ang": 2.37}}, "orbital_levels_from_the_vacuum_eV": {"about": "An empty level within 1.2 eV of the vacuum is left out.", "r²SCAN+rVV10": {"free_adsorbate": {"highest_filled": -7.49}}}, "runs_below": "They are those on the slab with its adsorbate, and any that ran out of memory. The references' had like inputs, and are left out with their warnings. The first steps were stopped after six on purpose, which the DFT code can call a failure.", "run_times": ["relaxations with a learned potential, and not DFT (118 atoms): 26 s on one shared H100.", "search for poses with the learned potential PET-MAD-S 1.6.0 and D3 (118 atoms): 1,032 s on 16 vCPUs (Intel Xeon).", "r²SCAN+rVV10 first steps from several poses in the DFT code, 3 runs (118 atoms): 562 to 898 s each on 8 vCPUs (AMD EPYC).", "r²SCAN+rVV10 relaxation, 4 runs (118 atoms): 418 to 617 s each on 8 vCPUs (AMD EPYC).", "r²SCAN+rVV10 single point, 2 runs (118 atoms): 272 to 525 s each on 16 vCPUs (AMD EPYC).", "run in the DFT code that needed more memory: 362 s on 8 vCPUs (AMD EPYC).", "rev-vdW-DF2 relaxation (118 atoms): 225 s on 8 vCPUs (AMD EPYC).", "rev-vdW-DF2 single point (118 atoms): 108 s on 16 vCPUs (AMD EPYC).", "vdW-DF2 relaxation (118 atoms): 1,085 s on 8 vCPUs (Intel Xeon).", "vdW-DF2 single point (118 atoms): 68 s on 16 vCPUs (AMD EPYC)."]}